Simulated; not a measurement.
{"formula": "YCo2B2", "space_group": "C2/c", "property": "plasma frequency and Fermi velocity", "method": {"name": "r²SCAN", "program": "The DFT code and BoltzTraP2 26.3.1", "known_error": "In our tests on 28 metals, its plasma frequencies missed the measured ones by 13% in the median and were mostly too high, most of all in the magnets Fe and FeSn, at 1.7 and 2.6 times the measured."}, "notes": ["BoltzTraP2 interpolated the bands from 5104 irreducible k-points. The sums over the Fermi surface are at 300 K, without spin–orbit coupling. The plasma frequency is Drude's, unscreened. All electrons are taken to have one mean free path λ, which isn't calculated. Correlations that make electrons heavier are left out.", "These are the figures of the magnetic order that is given, and can change much with that order.", "The remaining notes are on the crystal's structure and ground state.", "r²SCAN puts the magnetic metals Cr, Fe and Co too low in energy beside many of their compounds, so one that has been made can seem unstable, most of all where that element is among its competing phases."], "caution": "Some of these results are doubtful; see the notes after them.", "values": {"plasma_frequency_eV": 1.02, "rms_fermi_velocity_1e5_m_per_s": 1.52, "resistivity_times_mean_free_path_1e-16_ohm_m2": 78.2, "lowest_plasma_frequency_eV": 0.76, "highest_plasma_frequency_eV": 1.2, "resistivity_times_mean_free_path_along_best_axis_1e-16_ohm_m2": 57.6, "resistivity_times_mean_free_path_along_worst_axis_1e-16_ohm_m2": 141}, "structure": {"cell": {"a": 8.406, "b": 5.046, "c": 6.975, "beta": 127.26}, "sites": [["Y", "4e", 0, 0.1242, 0.25], ["Co", "8f", 0.1303, 0.3967, 0.701], ["B", "8f", 0.164, 0.333, 0.0161]], "relaxed_in": "r²SCAN", "starting_structure": "a guess, made by putting other elements into another crystal's structure, and relaxing or resizing it with learned potentials"}, "ground_state": {"method": "r²SCAN", "program": "dft", "energy_above_hull_meV_per_atom": 77, "magnetic_order": "antiferromagnetic"}, "notes_on_the_results": {"notes": ["The plasma frequency is 1.20 eV at 5° from c, 1.05 along b and 0.76 at 5° from the normal to the bc plane, with a root mean square of 1.02. On their own k-mesh, these sums have 0.20 states per eV and atom at the Fermi level.", "The resistivity times λ is 57.6 × 10⁻¹⁶ Ω m² at 5° from c, 71.9 along b and 141 at 5° from the normal to the bc plane, with a harmonic mean of 78.2.", "In this method it has few carriers, whose number rests on a slight overlap of the bands, so these figures are only rough.", "The remaining notes are on the crystal's structure and ground state.", "The crystal lies 77 meV per atom above another structure of this formula, a measured one (COD 1511008) in space group I4/mmm.", "DFT often gives a metal weak moments that the real one lacks, so this one's may not be real."]}, "run_times": {"this_property": ["r²SCAN single point with band energies, 25 runs (20 atoms, 360 k-points, spin-polarised): from 39 s (bands at 361 k-points) to 3.0 min (bands at 425 k-points) on 16 vCPUs, summing to 42 min.", "BoltzTraP2, band interpolation and Boltzmann transport, 4 runs (20 atoms, 16 bands): from 5 s (88 irreducible k-points) to 19 s (1,806 irreducible k-points) on 4 vCPUs (AMD EPYC), summing to 37 s.", "BoltzTraP2, band interpolation and Boltzmann transport (20 atoms, 16 bands, 5,104 irreducible k-points): 73 s on 32 vCPUs (AMD EPYC).", "Together these used 12 vCPU-hours."]}}